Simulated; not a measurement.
{"formula": "CuAgAu14", "space_group": "Amm2", "property": "orbital make-up of the electronic states", "method": {"name": "r²SCAN, with Löwdin's projections of the states", "program": "our DFT code", "known_error": "In our tests on 61 crystals, our DFT code and VASP agreed within 0.05 eV on a centre and 1 point on a share nine times in ten, but another choice of orbitals often changes a share by 10 to 60% of itself, and typically moves a centre by 0.1 eV, or by 0.3 for an early metal's d and 0.7 for a metal's p."}, "notes": ["Our DFT code projects the states on free atoms' orbitals, made orthogonal by Löwdin's method, and our own script averages over energy, so counts and shares are approximate.", "A shell's centre is the mean energy of the middle 80% of its filled states, over all its element's atoms, and its marks are the means around their 10% and 90% points. Its count includes its share of the bonds, so a formally empty shell has one too.", "Energies are from the Fermi level, and states are counted down to −12 eV. A shell may have gaps between its marks, so its centre is a mean and needn't be a level. Weight in a distant band can pull a mark far out, and the centre too.", "Densities of states are of both spins, and are converged to about 5%, except beside narrow peaks and in dips. Those at the Fermi level are averaged over about 0.1 eV, so beside a steep edge they take in its tail.", "These states are calculated without spin–orbit coupling, which would split Au 5d."], "caution": "Some of these results are doubtful; see the notes after them.", "values": {"filled_shells": {"Cu 3d": {"electrons_per_atom": 9.8, "centre_eV": -2.12, "lower_mark_eV": -3.7, "upper_mark_eV": -1.6}, "Ag 4d": {"electrons_per_atom": 9.9, "centre_eV": -4.55, "lower_mark_eV": -6.2, "upper_mark_eV": -2.7}, "Au 5d": {"electrons_per_atom": 9.8, "centre_eV": -4.25, "lower_mark_eV": -6.3, "upper_mark_eV": -2.2}}, "states_at_the_fermi_level_per_eV_per_atom": 0.22, "mean_states_per_eV_per_atom_in_ranges_from_the_fermi_level": {"−1.5 to 0 eV": 0.29, "−0.3 to 0 eV": 0.32, "0 to 0.3 eV": 0.18, "0 to 1.5 eV": 0.25}, "shares_at_the_fermi_level_percent": {"Au 5d": 27, "Cu 3d": 2, "Ag 4d": 1, "the rest": 70}, "states_at_the_fermi_level_per_eV_per_atom_of_its_element": {"Cu 3d": 0.08, "Ag 4d": 0.035, "Au 5d": 0.067}}, "structure": {"cell": {"a": 9.548, "b": 5.779, "c": 9.986}, "sites": [["Cu", "2a", 0, 0, 0], ["Ag", "2a", 0, 0, 0.5031], ["Au", "2b", 0.5, 0, 0.3312], ["Au", "2b", 0.5, 0, 0.8324], ["Au", "4c", 0.241, 0, 0.1643], ["Au", "4c", 0.25, 0, 0.6664], ["Au", "4d", 0, 0.2482, 0.7526], ["Au", "4e", 0.5, 0.2486, 0.0813], ["Au", "8f", 0.2434, 0.2478, 0.918]], "relaxed_in": "r²SCAN", "starting_structure": "a calculated one from the Alexandria database"}, "ground_state": {"method": "r²SCAN", "program": "our DFT code", "energy_above_hull_meV_per_atom": 19, "magnetic_order": "none"}, "notes_on_the_results": {"notes": ["Within 1.5 eV of the Fermi level the density of states, per eV and atom and averaged over about 0.1 eV, is highest (0.38) at the lower end of that range. Within 1.5 eV of the Fermi level it is lowest (0.17) at +0.10 eV.", "The rest of the states lies in shells that aren't named, such as most elements' outer s, or in no orbital, as between the atoms. At the Fermi level it is so large that the named shells are a poor description. Most metals' empty p shells aren't projected on, so their neighbours' counts and shares take in part of that weight."]}, "run_times": {"this_property": ["Our DFT code, r²SCAN single point with density of states (16 atoms, 196 k-points, 1,183-point k-mesh for the density of states): 1.7 min on 16 vCPUs (AMD EPYC)."]}}